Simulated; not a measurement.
{"material": "amorphous SiZrO₄ on monolayer WSe₂", "family": "amorphous insulators on monolayer channels", "design": {"channel": "WSe2", "host": "Si", "guest": "Zr", "share": 0.5, "nitrogen": 0}, "what": "one periodic stack of amorphous SiZrO₄ and monolayer WSe₂, with two interfaces", "formula": "W12Zr21H8O88Se24Si21", "method": "A stack is periodic, with one perfect trigonal prismatic sheet of 12 formula units between the two faces of a film of the insulator. The film was melted and quenched alone by the learned potential PET-MAD, with every mass set to 25 u, and four hydrogens on each face, which extra anions balance (two H₂O in an oxide). Restraints kept it within 21 Å, the anions apart, and each hydrogen on an anion near its face. That potential, with D3's dispersion, laid the sheet on the film and set the stack's height. Then r²SCAN+rVV10 relaxed its atoms for up to about eight steps at Γ, and r²SCAN at one other k-point lined up the sheet and the film's middle by the potentials at their atoms. The insulator's edges are medians over 6 cells of the glass alone, which PET-MAD quenched and r²SCAN relaxed. They are from PBE0 with 1/ε∞ of exact exchange, in one snapshot of PET-MAD's zero-point and 300 K vibrations. The sheet is cut from the 2H crystal, as r²SCAN+rVV10 relaxes that. Its edges are the free sheet's in HSE06, each moved as spin–orbit coupling moves r²SCAN's. The code is our DFT code, but for the crystal, the spin–orbit shifts and the glass's ε∞, which are VASP's.", "check_against_measurements": {"summary": "This method failed its check, against 20 barriers for holes by photoemission on MoS₂ and WS₂ of one or more layers. A change of insulator was 1.31 eV off (root mean square), where 0.5 was allowed and predicting no change gives 1.28. The values were 1.0 eV off, and the worst, one each of TiO₂ and ZnO, 2.5 eV. Three changes of channel on silica were 0.95 eV off, against 0.57. Six conduction edges by internal photoemission were from 0.4 eV too low to 1.4 eV too high. These figures are from before hydrogen was tethered to the anions in the melt. The channel's gap, which the barrier for electrons subtracts, is unchecked, as are the density, the permittivity and the bonds.", "properties": {}}, "caveats": ["The barriers rest on the dipoles of the film's faces, which the potential and the assumed amount of hydrogen set, and the standard errors leave that out. The potential feels no long-range field, and nothing keeps a film unpolarised. So a stack's barriers are for the film's middle, between faces whose own can differ by 2 eV. An insulator that is grown on a sheet may meet it quite differently, and its screening of the sheet's gap isn't included.", "A stack has a gap if r²SCAN gives it over 0.3 eV at its one k-point. The others are averaged in, and the mean is unsound if they are the majority.", "By our own rule, a cell is partly crystallised if its cations' strongest Bragg peak is over half a perfect crystal's. Glassy ones have 0.15 to 0.4 of it, and some lie between.", "The hybrid's gaps of these glasses can miss those of real films by about 2 eV either way. Silica's is 9.9 eV against a measured 8.9 (Afanas'ev and Stesmans, 2000).", "The quick quench leaves defects in some films, such as molecules of water, or silicon with under four anions."], "against_photoemission": "This very pair wasn't compared. In the check's SiO₂ on multilayer WSe₂, the insulator's conduction edge over the channel's valence edge is 0.41 eV below one group's measured value. This design may miss by another amount.", "this_stack": {"electron_barrier_ev": 1.763, "hole_barrier_ev": 3.783, "r2scan_gap_at_one_k_point_ev": 2.264}, "mean_of_all_stacks": {"electron_barrier_ev": 1.36, "hole_barrier_ev": 4.186, "percent_with_a_gap": 100.0}, "partly_crystallised": false, "strongest_bragg_peak_of_the_cations": 0.2, "closest_pair_across_without_hydrogen": {"atoms": "Se–O", "angstrom": 2.98}, "hydrogens_on_no_anion": 0, "oxygens_with_two_or_more_hydrogens": 1, "silicons_with_under_four_anions": 0, "quench_ps": 13.8, "structure_from_learned_potential": {"lattice_angstrom": [[11.424, 0.0, 0.0], [-5.712, 9.894, 0.0], [0.0, 0.0, 26.227]], "sites_fractional": [["W", 0.1879, 0.6507, 0.07], ["Se", 0.8535, 0.3166, 0.0069], ["Se", 0.8541, 0.3173, 0.1331], ["W", 0.3534, 0.984, 0.071], ["Se", 0.0207, 0.6514, 0.007], ["Se", 0.0216, 0.6489, 0.1333], ["W", 0.1869, 0.1503, 0.0712], ["Se", 0.8537, 0.8167, 0.0083], ["Se", 0.8533, 0.8148, 0.1353], ["W", 0.3538, 0.4837, 0.0706], ["Se", 0.0199, 0.1488, 0.0078], ["Se", 0.021, 0.1521, 0.1346], ["W", 0.5199, 0.8162, 0.0711], ["Se", 0.1876, 0.4837, 0.0068], ["Se", 0.1871, 0.4843, 0.1335], ["W", 0.5198, 0.3174, 0.071], ["Se", 0.1866, 0.9837, 0.0078], ["Se", 0.1873, 0.984, 0.1349], ["W", 0.6861, 0.649, 0.0713], ["Se", 0.3531, 0.3164, 0.0074], ["Se", 0.3534, 0.3176, 0.1345], ["W", 0.8548, 0.9833, 0.0722], ["Se", 0.5209, 0.6506, 0.0074], ["Se", 0.5195, 0.6498, 0.1346], ["W", 0.687, 0.1507, 0.0707], ["Se", 0.355, 0.8182, 0.0074], ["Se", 0.3532, 0.8167, 0.1341], ["W", 0.8536, 0.4839, 0.0702], ["Se", 0.52, 0.1507, 0.0078], ["Se", 0.5209, 0.1509, 0.1342], ["W", 0.0209, 0.8168, 0.0714], ["Se", 0.6862, 0.4837, 0.0073], ["Se", 0.6875, 0.4827, 0.1344], ["W", 0.0211, 0.3173, 0.0704], ["Se", 0.6893, 0.9827, 0.0091], ["Se", 0.6861, 0.9841, 0.1342], ["O", 0.4794, 0.4948, 0.7583], ["Si", 0.7638, 0.5132, 0.6392], ["O", 0.9108, 0.3231, 0.5419], ["O", 0.8936, 0.6293, 0.2392], ["Si", 0.5147, 0.9033, 0.5411], ["O", 0.9733, 0.584, 0.5411], ["Zr", 0.8627, 0.91, 0.747], ["O", 0.82, 0.7731, 0.3335], ["O", 0.7243, 0.8633, 0.2478], ["O", 0.2977, 0.0183, 0.6971], ["O", 0.6022, 0.2218, 0.5248], ["O", 0.9094, 0.0929, 0.4886], ["O", 0.512, 0.5438, 0.5758], ["O", 0.6445, 0.7768, 0.7529], ["Si", 0.1771, 0.6331, 0.3986], ["Si", 0.0454, 0.1697, 0.4545], ["Si", 0.0237, 0.4799, 0.5559], ["O", 0.7515, 0.3884, 0.6069], ["Zr", 0.681, 0.597, 0.7343], ["O", 0.1087, 0.5635, 0.7272], ["O", 0.0189, 0.5293, 0.3884], ["O", 0.2165, 0.0517, 0.7859], ["O", 0.4313, 0.1533, 0.6205], ["O", 0.2526, 0.5611, 0.4261], ["O", 0.03, 0.3339, 0.237], ["Si", 0.3775, 0.4191, 0.5549], ["Si", 0.3545, 0.1807, 0.8089], ["O", 0.7852, 0.1604, 0.4123], ["O", 0.2038, 0.4201, 0.7798], ["O", 0.4351, 0.2688, 0.3319], ["Si", 0.8688, 0.493, 0.4075], ["O", 0.384, 0.8122, 0.821], ["Zr", 0.7853, 0.2177, 0.4867], ["O", 0.0726, 0.1293, 0.6193], ["Zr", 0.2446, 0.6375, 0.7937], ["O", 0.6512, 0.0211, 0.5118], ["Zr", 0.2136, 0.5815, 0.6656], ["O", 0.4271, 0.9466, 0.4127], ["O", 0.613, 0.4627, 0.6694], ["Zr", 0.7886, 0.7249, 0.2603], ["Si", 0.3191, 0.8776, 0.4594], ["O", 0.1596, 0.5294, 0.5215], ["O", 0.3402, 0.0106, 0.3088], ["O", 0.1219, 0.7966, 0.7489], ["O", 0.4716, 0.2343, 0.7645], ["Si", 0.3041, 0.1225, 0.3316], ["Zr", 0.6507, 0.7079, 0.6089], ["O", 0.5168, 0.6938, 0.6616], ["Si", 0.2775, 0.1048, 0.4492], ["O", 0.3859, 0.8316, 0.5035], ["Zr", 0.9686, 0.933, 0.6319], ["O", 0.0717, 0.4989, 0.6144], ["O", 0.1855, 0.748, 0.4374], ["O", 0.8044, 0.1825, 0.7181], ["O", 0.7806, 0.7531, 0.6758], ["O", 0.1059, 0.337, 0.6805], ["O", 0.7972, 0.7468, 0.4968], ["Zr", 0.815, 0.5848, 0.5136], ["O", 0.9195, 0.2789, 0.3275], ["O", 0.2878, 0.2689, 0.6793], ["O", 0.9038, 0.3763, 0.7775], ["O", 0.8567, 0.7338, 0.7727], ["O", 0.5742, 0.8038, 0.5547], ["O", 0.779, 0.1224, 0.251], ["O", 0.6323, 0.5461, 0.273], ["O", 0.7298, 0.101, 0.6224], ["O", 0.6174, 0.2247, 0.687], ["O", 0.9482, 0.0986, 0.7772], ["O", 0.1116, 0.897, 0.6066], ["Zr", 0.698, 0.268, 0.7589], ["Zr", 0.7708, 0.7348, 0.4131], ["O", 0.6147, 0.117, 0.8076], ["O", 0.261, 0.7089, 0.3473], ["O", 0.257, 0.383, 0.5973], ["Si", 0.7175, 0.9774, 0.2802], ["O", 0.7359, 0.4684, 0.7707], ["Zr", 0.4489, 0.2514, 0.6873], ["Zr", 0.9924, 0.9733, 0.3421], ["Zr", 0.4632, 0.9932, 0.8516], ["O", 0.4722, 0.9717, 0.5857], ["Zr", 0.6232, 0.1897, 0.6056], ["O", 0.4054, 0.2937, 0.5456], ["Si", 0.2143, 0.4721, 0.4778], ["O", 0.9947, 0.8935, 0.2675], ["O", 0.008, 0.1498, 0.3918], ["O", 0.1716, 0.1143, 0.307], ["O", 0.6907, 0.8449, 0.4366], ["Zr", 0.7551, 0.9019, 0.506], ["Zr", 0.0012, 0.2822, 0.7495], ["O", 0.3732, 0.693, 0.7305], ["O", 0.3362, 0.4556, 0.5002], ["O", 0.3788, 0.5665, 0.8364], ["O", 0.777, 0.6192, 0.5938], ["Si", 0.7385, 0.055, 0.679], ["Zr", 0.4064, 0.8995, 0.3403], ["Zr", 0.6038, 0.4451, 0.337], ["O", 0.8161, 0.3659, 0.2519], ["O", 0.8697, 0.5712, 0.6861], ["O", 0.5632, 0.9932, 0.9126], ["Si", 0.5311, 0.7778, 0.7134], ["O", 0.2724, 0.763, 0.6428], ["O", 0.8704, 0.6238, 0.4338], ["Zr", 0.2938, 0.9399, 0.6254], ["O", 0.8211, 0.8825, 0.581], ["Zr", 0.9573, 0.5996, 0.7614], ["O", 0.2726, 0.9812, 0.4817], ["O", 0.0416, 0.9555, 0.7101], ["O", 0.398, 0.1293, 0.8579], ["O", 0.4313, 0.2293, 0.4541], ["O", 0.0807, 0.6256, 0.8233], ["O", 0.8428, 0.9978, 0.6811], ["O", 0.0899, 0.3255, 0.4616], ["O", 0.3255, 0.3024, 0.8235], ["O", 0.6052, 0.5644, 0.388], ["Si", 0.1757, 0.2735, 0.6431], ["Si", 0.3515, 0.4395, 0.7958], ["Si", 0.8775, 0.1593, 0.3681], ["O", 0.6279, 0.4521, 0.4964], ["O", 0.1638, 0.1395, 0.4692], ["O", 0.2475, 0.0658, 0.3897], ["Si", 0.1696, 0.95, 0.7369], ["O", 0.7655, 0.4367, 0.3604], ["O", 0.8209, 0.3938, 0.4569], ["Si", 0.5183, 0.2979, 0.5058], ["O", 0.9666, 0.9006, 0.4087], ["O", 0.5899, 0.9378, 0.7002], ["O", 0.234, 0.8697, 0.8825], ["O", 0.8259, 0.021, 0.3311], ["O", 0.5716, 0.9321, 0.3041], ["Si", 0.8861, 0.2795, 0.2667], ["H", 0.0696, 0.9604, 0.248], ["H", 0.091, 0.3088, 0.2522], ["H", 0.9897, 0.6894, 0.2393], ["H", 0.8581, 0.4651, 0.2491], ["H", 0.1729, 0.7862, 0.8638], ["H", 0.1959, 0.9281, 0.8805], ["H", 0.4696, 0.6391, 0.8421], ["H", 0.6596, 0.0493, 0.9146]]}, "structure_after_r2scan": {"lattice_angstrom": [[11.424, 0.0, 0.0], [-5.712, 9.894, 0.0], [0.0, 0.0, 26.227]], "sites_fractional": [["W", 0.1929, 0.6221, 0.0732], ["Se", 0.8589, 0.289, 0.0093], ["Se", 0.8568, 0.2878, 0.1357], ["W", 0.3591, 0.9555, 0.0738], ["Se", 0.0261, 0.6232, 0.0097], ["Se", 0.0266, 0.6199, 0.1371], ["W", 0.1915, 0.1222, 0.0745], ["Se", 0.8589, 0.7887, 0.0112], ["Se", 0.8574, 0.7879, 0.138], ["W", 0.3589, 0.4551, 0.0736], ["Se", 0.0252, 0.1211, 0.0105], ["Se", 0.0254, 0.1237, 0.1384], ["W", 0.5256, 0.7885, 0.0734], ["Se", 0.1925, 0.455, 0.0097], ["Se", 0.1922, 0.4552, 0.1369], ["W", 0.5248, 0.2886, 0.0739], ["Se", 0.1911, 0.9552, 0.011], ["Se", 0.1928, 0.9554, 0.138], ["W", 0.6909, 0.6207, 0.0741], ["Se", 0.3578, 0.2877, 0.0102], ["Se", 0.359, 0.2892, 0.1379], ["W", 0.8592, 0.9562, 0.0747], ["Se", 0.5256, 0.6215, 0.0099], ["Se", 0.5246, 0.622, 0.1376], ["W", 0.6908, 0.1218, 0.0727], ["Se", 0.3596, 0.7894, 0.0097], ["Se", 0.3592, 0.7884, 0.1373], ["W", 0.8585, 0.4559, 0.0731], ["Se", 0.5236, 0.1227, 0.0099], ["Se", 0.526, 0.1222, 0.1375], ["W", 0.0255, 0.7876, 0.0746], ["Se", 0.691, 0.4553, 0.0099], ["Se", 0.692, 0.4541, 0.1375], ["W", 0.0254, 0.2885, 0.0734], ["Se", 0.6944, 0.9547, 0.0104], ["Se", 0.6905, 0.9568, 0.1368], ["O", 0.4794, 0.5018, 0.7565], ["Si", 0.7664, 0.5218, 0.6383], ["O", 0.9126, 0.3309, 0.5409], ["O", 0.872, 0.6165, 0.2384], ["Si", 0.517, 0.9123, 0.54], ["O", 0.976, 0.5932, 0.5399], ["Zr", 0.8638, 0.9199, 0.7479], ["O", 0.8051, 0.7809, 0.3313], ["O", 0.7336, 0.8788, 0.2454], ["O", 0.2977, 0.0267, 0.6963], ["O", 0.6023, 0.2307, 0.5241], ["O", 0.9118, 0.0996, 0.4858], ["O", 0.5092, 0.5505, 0.5756], ["O", 0.6453, 0.785, 0.7519], ["Si", 0.177, 0.641, 0.398], ["Si", 0.0457, 0.1778, 0.4507], ["Si", 0.0257, 0.4883, 0.5545], ["O", 0.7553, 0.3969, 0.6063], ["Zr", 0.6823, 0.6059, 0.7332], ["O", 0.1099, 0.573, 0.727], ["O", 0.0188, 0.5346, 0.3893], ["O", 0.2184, 0.0614, 0.7853], ["O", 0.4332, 0.1627, 0.6199], ["O", 0.256, 0.5716, 0.425], ["O", 0.9993, 0.3742, 0.2357], ["Si", 0.3762, 0.4253, 0.5538], ["Si", 0.3567, 0.1887, 0.8088], ["O", 0.7832, 0.1696, 0.412], ["O", 0.2055, 0.4288, 0.779], ["O", 0.431, 0.2726, 0.3288], ["Si", 0.8685, 0.5005, 0.4073], ["O", 0.3855, 0.8265, 0.8171], ["Zr", 0.7852, 0.2271, 0.4859], ["O", 0.0694, 0.1368, 0.6202], ["Zr", 0.2473, 0.6484, 0.7934], ["O", 0.6544, 0.0309, 0.5115], ["Zr", 0.2135, 0.591, 0.6652], ["O", 0.4278, 0.9528, 0.4099], ["O", 0.6156, 0.4719, 0.6683], ["Zr", 0.7827, 0.7289, 0.2579], ["Si", 0.322, 0.887, 0.4574], ["O", 0.1608, 0.5361, 0.52], ["O", 0.3374, 0.0146, 0.3048], ["O", 0.1226, 0.8052, 0.7486], ["O", 0.473, 0.2416, 0.7639], ["Si", 0.3013, 0.1247, 0.3294], ["Zr", 0.6516, 0.7149, 0.6074], ["O", 0.5217, 0.706, 0.6605], ["Si", 0.2821, 0.1142, 0.4469], ["O", 0.3898, 0.8417, 0.5015], ["Zr", 0.9671, 0.9396, 0.632], ["O", 0.0739, 0.5082, 0.6131], ["O", 0.1864, 0.7566, 0.4368], ["O", 0.8052, 0.1916, 0.718], ["O", 0.7828, 0.7608, 0.6746], ["O", 0.108, 0.3477, 0.68], ["O", 0.8001, 0.7561, 0.495], ["Zr", 0.8176, 0.5938, 0.512], ["O", 0.906, 0.2866, 0.3259], ["O", 0.2896, 0.2784, 0.6778], ["O", 0.905, 0.387, 0.7768], ["O", 0.8564, 0.7429, 0.7718], ["O", 0.5758, 0.8121, 0.5532], ["O", 0.769, 0.1313, 0.2494], ["O", 0.626, 0.5533, 0.2727], ["O", 0.7298, 0.1089, 0.6225], ["O", 0.6184, 0.234, 0.6862], ["O", 0.952, 0.1109, 0.7763], ["O", 0.1121, 0.9069, 0.6066], ["Zr", 0.6986, 0.2767, 0.7588], ["Zr", 0.7667, 0.739, 0.4105], ["O", 0.62, 0.1288, 0.8081], ["O", 0.2555, 0.714, 0.3456], ["O", 0.2541, 0.3879, 0.5954], ["Si", 0.7141, 0.986, 0.2775], ["O", 0.7369, 0.4782, 0.7697], ["Zr", 0.4498, 0.2598, 0.6869], ["Zr", 0.9821, 0.9773, 0.338], ["Zr", 0.4682, 0.0018, 0.8524], ["O", 0.4735, 0.9793, 0.5849], ["Zr", 0.6248, 0.1988, 0.6051], ["O", 0.4051, 0.3003, 0.5449], ["Si", 0.2156, 0.4795, 0.4759], ["O", 0.9945, 0.8811, 0.2699], ["O", 0.004, 0.1593, 0.3886], ["O", 0.1654, 0.1142, 0.3074], ["O", 0.6889, 0.8503, 0.4358], ["Zr", 0.758, 0.9094, 0.5045], ["Zr", 0.0031, 0.2937, 0.7492], ["O", 0.374, 0.6994, 0.7291], ["O", 0.3363, 0.4613, 0.4987], ["O", 0.3814, 0.5764, 0.8351], ["O", 0.7781, 0.6267, 0.5926], ["Si", 0.7385, 0.0633, 0.6792], ["Zr", 0.4026, 0.9035, 0.3374], ["Zr", 0.6033, 0.4454, 0.3343], ["O", 0.7613, 0.3545, 0.2593], ["O", 0.872, 0.5803, 0.6854], ["O", 0.5636, 0.9849, 0.9113], ["Si", 0.5321, 0.7869, 0.7127], ["O", 0.2727, 0.7732, 0.643], ["O", 0.8713, 0.6335, 0.4317], ["Zr", 0.2944, 0.9491, 0.6243], ["O", 0.8223, 0.8898, 0.5801], ["Zr", 0.9583, 0.6088, 0.7612], ["O", 0.2775, 0.9919, 0.4805], ["O", 0.0416, 0.9639, 0.7102], ["O", 0.4017, 0.1374, 0.8574], ["O", 0.4347, 0.2407, 0.4528], ["O", 0.0832, 0.6346, 0.8228], ["O", 0.8402, 0.0032, 0.6817], ["O", 0.0907, 0.3338, 0.4588], ["O", 0.3292, 0.3121, 0.8231], ["O", 0.6064, 0.5648, 0.3864], ["Si", 0.1754, 0.282, 0.6424], ["Si", 0.3532, 0.4481, 0.795], ["Si", 0.8723, 0.1683, 0.3661], ["O", 0.6283, 0.4631, 0.4969], ["O", 0.1655, 0.1482, 0.4643], ["O", 0.2576, 0.0703, 0.3882], ["Si", 0.1706, 0.9589, 0.7365], ["O", 0.7648, 0.4396, 0.3609], ["O", 0.8208, 0.4059, 0.4583], ["Si", 0.5197, 0.3077, 0.5049], ["O", 0.9645, 0.9075, 0.4044], ["O", 0.5894, 0.9474, 0.7008], ["O", 0.2442, 0.8726, 0.8864], ["O", 0.8187, 0.0303, 0.3293], ["O", 0.5651, 0.931, 0.3006], ["Si", 0.8572, 0.2898, 0.2671], ["H", 0.0717, 0.9374, 0.2489], ["H", 0.0786, 0.3907, 0.2544], ["H", 0.9686, 0.6587, 0.235], ["H", 0.8051, 0.4524, 0.2504], ["H", 0.1785, 0.793, 0.8669], ["H", 0.2008, 0.923, 0.8963], ["H", 0.472, 0.6461, 0.8434], ["H", 0.6567, 0.0405, 0.921]]}, "definitions": "The barrier for holes is the channel's valence edge less the insulator's, and that for electrons is the insulator's conduction edge less the channel's. By our own rule, the glass's valence edge passes over one filled level for every 20 anions, which in oxides usually puts it 0.2 to 0.7 eV under the highest, and with nitrogen can put it further. Its conduction edge passes over up to as many empty levels that are spread over fewer than ten atoms.", "run_times": ["r²SCAN and HSE06 on the channel in our DFT code, 2 runs (3 to 12 atoms): 24 to 45 s each on 16 vCPUs (AMD EPYC, Intel Xeon).", "melt, quench and vibrations of the glass with PET-MAD, 6 runs (108 atoms): 3,154 to 3,234 s each on 4 vCPUs (AMD EPYC).", "r²SCAN relaxation of the glass in our DFT code, 6 runs (108 atoms): 109 to 678 s each on 16 vCPUs (AMD EPYC, Intel Xeon).", "levels of the glass in our DFT code, once with HSE06 and twice with dielectric-dependent PBE0, 6 runs (108 atoms): 219 to 726 s each on 16 vCPUs (AMD EPYC, Intel Xeon).", "melt and quench of the film with PET-MAD, 16 runs (138 atoms): 2,340 to 4,537 s each on 4 vCPUs (AMD EPYC).", "relaxation of the sheet on the film with PET-MAD and D3, 16 runs (174 atoms): 453 to 1,020 s each on 4 vCPUs (AMD EPYC).", "r²SCAN+rVV10 relaxation of the stack in our DFT code, 15 runs (174 atoms): 90 to 253 s each on 16 vCPUs (AMD EPYC, Intel Xeon).", "r²SCAN+rVV10 relaxation of the stack in our DFT code, with no result as it stopped with an error, 2 runs: 234 to 244 s each on 16 vCPUs (AMD EPYC)."]}